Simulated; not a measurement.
{"formula": "MgIn2Te4", "space_group": "R-3m", "property": "one free layer's structure and bands, and the energy to peel it off the crystal", "method": {"name": "r²SCAN+rVV10, with HSE06 for the gap that is marked so", "program": "dft", "known_error": "In our tests its exfoliation energies lay within the wide scatter of measurements for three crystals and 35% under the one measurement for a fourth, the gaps of 11 monolayers were on average a fifth narrower than tunnelling spectra give on a substrate (which itself narrows them), and the ionisation energies of three dichalcogenides were within 0.15 eV of the usual values on a substrate, so that with the narrow gaps their affinities came out 0.4 to 0.6 eV too large, while wide-gap BN's ionisation energy was 1.5 eV too small. Those tests were all without HSE06."}, "notes": ["The layer's other figures leave out spin–orbit coupling.", "The shortest contact between the crystal's layers is Te–Te.", "The layer was relaxed with about 14 Å of vacuum between its images, keeping its symmetry, and wasn't tested for distortions or unstable vibrations. Its cell is converged to about 0.3% by its stress, with any steps made between relaxations in fixed cells.", "The space group and the ground state are the bulk crystal's, as are the sizes of the errors in the later notes, though their warnings about the method hold for the layer too.", "The remaining notes are on the crystal's structure and ground state.", "Without spin–orbit coupling, a narrow gap in r²SCAN+rVV10 of a compound of Sb, Te, Hg or Tl can be too wide as well as too narrow.", "With spin–orbit coupling a gap in r²SCAN+rVV10 is usually too narrow, so it needn't be nearer the real one than the gap without."], "caution": "Some of these results are doubtful; see the notes after them.", "values": {"exfoliation_energy_meV_per_Å2": 14.9, "exfoliation_energy_meV_per_atom": 35, "exfoliation_energy_from_a_better_stacking_meV_per_Å2": 15.1, "layer_band_gap_eV": 0.95, "layer_gap_is_direct": null, "layer_least_direct_gap_eV": 0.98, "layer_least_direct_gap_at": "Γ", "layer_band_gap_hse06_eV": 1.27, "layer_band_gap_with_spin_orbit_eV": 0.74, "layer_ionisation_energy_eV": 4.95, "layer_electron_affinity_eV": 4.0, "layer_magnetic_order": "none", "layer_thickness_between_outermost_nuclei_Å": 11.01, "layer_strain_when_freed_percent": 0.0, "layer_spacing_in_the_crystal_Å": 14.39, "shortest_contact_between_layers_Å": 4.22}, "structure": {"free_layer": {"layer_group_in_its_standard_setting": "p-3m1", "cell": {"a": 4.381, "b": 4.381, "gamma": 120.0}, "columns": ["element", "x", "y", "height_Å"], "atoms": [["Mg", 0.0, 0.0, 0.0], ["In", 0.3333, 0.6667, -4.179], ["In", 0.6667, 0.3333, 4.179], ["Te", 0.0, 0.0, -5.503], ["Te", 0.3333, 0.6667, -1.471], ["Te", 0.6667, 0.3333, 1.471], ["Te", 0.0, 0.0, 5.503]], "relaxed_in": "r²SCAN+rVV10"}, "bulk_crystal": {"cell": {"a": 4.381, "c": 43.156}, "sites": [["Mg", "3a", 0, 0, 0], ["In", "6c", 0, 0, 0.2365], ["Te", "6c", 0, 0, 0.1275], ["Te", "6c", 0, 0, 0.2993]], "relaxed_in": "r²SCAN+rVV10", "starting_structure": "a guess, made by putting other elements into a known structure and scaling its cell"}}, "ground_state": {"method": "r²SCAN+rVV10", "program": "dft", "energy_above_hull_meV_per_atom": 11, "magnetic_order": "none"}, "notes_on_the_results": {"notes": ["By an estimate from runs of rigid layers, the crystal would gain 0.3 meV/Å² by sliding its layers to another stacking.", "The layer's gap comes out indirect, with its valence top at a point 0.3 of the way from Γ to M and its conduction bottom at Γ, but by under 0.1 eV, too little for the method to settle.", "In HSE06, by the DFT code, at the same positions and without spin–orbit coupling, the layer's gap is 1.27 eV, direct or nearly so. The crystal's gap in HSE06 is 0.95 eV.", "In the DFT code's r²SCAN+rVV10, the layer's gap is 0.74 eV with spin–orbit coupling and 0.95 eV without.", "The remaining notes are on the crystal's structure and ground state.", "The crystal lies 11 meV per atom above another structure of this formula, one from the Materials Project in space group I-4."]}, "run_times": {"this_property": ["r²SCAN+rVV10 single point, 6 runs (7 atoms): from 8 s (36 k-points, cell with vacuum) to 14 s (147 k-points) on 4 vCPUs (AMD EPYC), summing to 70 s.", "r²SCAN+rVV10 single point (7 atoms, 147 k-points): 7 s on 16 vCPUs (AMD EPYC).", "r²SCAN+rVV10 relaxation in a fixed cell, 2 runs (7 atoms, 49 k-points, cell with vacuum): 12 s (2 steps) and 16 s (4 steps) on 4 vCPUs (AMD EPYC).", "r²SCAN+rVV10 single point with band energies, 6 runs (7 atoms, 49 k-points, cell with vacuum): from 11 s (bands at 22 k-points) to 16 s (bands at 39 k-points) on 4 vCPUs (AMD EPYC), summing to 79 s.", "HSE06 single point with band energies, 2 runs (7 atoms): 25 s (36 k-points, bands at 2 k-points, cell with vacuum) and 29 s (100 k-points, bands at 3 k-points) on 16 vCPUs (AMD EPYC).", "r²SCAN+rVV10+SOC single point with band energies, 2 runs (7 atoms, 36 k-points, cell with vacuum): 9 s (with a search for the band edges over many further k-points) and 10 s (bands at 11 k-points) on 16 vCPUs (AMD EPYC).", "Together these used 33 vCPU-minutes."]}}